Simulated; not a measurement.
{"formula": "YbMnSi", "space_group": "Pnma", "property": "altermagnetism and spin splitting", "method": {"name": "r²SCAN", "program": "dft", "known_error": "Its classing of a given order agreed with a second analysis for all 137 antiferromagnets in our tests, so it is as sure as the calculated order and structure."}, "notes": ["In the calculated order, spins are opposed in all of the Mn–Mn pairs at 3.08 Å and in none at 4.20 Å. The real crystal's pattern can be another.", "The values leave out spin–orbit coupling.", "The remaining notes are on the crystal's structure and ground state.", "r²SCAN binds trivalent Yb too weakly, by about 0.6 eV for each Yb atom beyond its usual error, and divalent YbCl₂ by 0.4, in our tests against measurement. It also puts Yb's filled 4f levels too high, which narrows the gap of a compound of divalent Yb or closes it.", "r²SCAN can give a metal moments that are too large, or that the real one lacks, and can choose the wrong order.", "r²SCAN's large moments on Mn made several metals' volumes over 5% too large in our tests."], "caution": "The crystal's structure or ground state is in some doubt; see the notes after the results.", "values": {"is_altermagnet": false, "largest_spin_moment_within_a_sphere_μB": 3.73, "best_other_order_less_best_altermagnet_meV_per_magnetic_atom": -90}, "structure": {"cell": {"a": 7.057, "b": 4.204, "c": 7.734}, "sites": [["Yb", "4c", 0.0131, 0.25, 0.1858], ["Mn", "4c", 0.1425, 0.25, 0.5649], ["Si", "4c", 0.2817, 0.25, 0.8892]], "relaxed_in": "r²SCAN", "starting_structure": "a measured one from the Crystallography Open Database"}, "ground_state": {"method": "r²SCAN", "program": "dft", "energy_above_hull_meV_per_atom": null, "magnetic_order": "antiferromagnetic"}, "notes_on_the_results": {"notes": ["It isn't an altermagnet, since an inversion takes one spin's atoms to the other's, which makes the two spins' bands the same at every k-point. Of the orders that were searched, the best altermagnet lies 90 meV per Mn higher. That compares the best order of each sort on the structure and k-points of the search's rougher runs, and so leaves out what each gains by relaxing.", "The remaining notes are on the crystal's structure and ground state.", "Its volume ends 7% larger than in the measured structure from which it began, which is beyond the usual error.", "Learned potentials relaxed some other structures of this formula and put them higher, and DFT didn't calculate them, so one may still be lower."]}}